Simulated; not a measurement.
{"formula": "Cs11Tl6Cl29", "space_group": "C2/m", "property": "Bader charges", "method": {"name": "r²SCAN+rVV10, with Bader's analysis of the density", "program": "our DFT code", "known_error": "In our tests on over 100 crystals, our DFT code's and VASP's mean charges of an element differed by 0.01 e in the median, and by about 0.3 e at most, in perchlorates, where our DFT code's match a calculation with all the electrons."}, "notes": ["Sites are numbered by element in the order of the structure's list, and are given only where an element's atoms differ by 0.05 e or more.", "A Bader charge is not an oxidation state: in a salt it's usually smaller, and in an alloy it also counts how the atoms share the space.", "Our own script averages the atoms' charges, and gives any maximum of the density on a bond between two like atoms of a non-metal or metalloid to those atoms.", "The values leave out spin–orbit coupling.", "The remaining notes are on the crystal's structure and ground state.", "The gap of a halide in r²SCAN+rVV10 is typically 25 to 35% too narrow, by our tests."], "values": {"mean_charges_e": {"Cs": 0.88, "Tl": 1.37, "Cl": -0.62}, "charges_of_unlike_sites_e": {"Cl1": -0.64, "Cl2": -0.67, "Cl3": -0.55, "Cl4": -0.56, "Cl5": -0.6, "Cl6": -0.61, "Cl7": -0.66, "Cl8": -0.59, "Cl9": -0.64, "Cl10": -0.63, "Cl11": -0.62}, "mean_basin_volumes_Å3": {"Cs": 37.2, "Tl": 17.8, "Cl": 31.7}}, "structure": {"cell": {"a": 42.363, "b": 7.409, "c": 9.186, "beta": 90.72}, "sites": [["Cs", "2a", 0, 0, 0], ["Cs", "4i", 0.0971, 0, 0.3453], ["Cs", "4i", 0.2146, 0, 0.8006], ["Cs", "4i", 0.3193, 0, 0.5559], ["Cs", "4i", 0.3532, 0, 0.0062], ["Cs", "4i", 0.45, 0, 0.3371], ["Tl", "4i", 0.1039, 0, 0.8178], ["Tl", "4i", 0.2288, 0, 0.2953], ["Tl", "4i", 0.4496, 0, 0.8147], ["Cl", "2b", 0, 0.5, 0], ["Cl", "4f", 0.25, 0.25, 0.5], ["Cl", "4i", 0.0525, 0, 0.6852], ["Cl", "4i", 0.144, 0, 0.0168], ["Cl", "4i", 0.1783, 0, 0.4384], ["Cl", "4i", 0.2861, 0, 0.2157], ["Cl", "4i", 0.3969, 0, 0.6727], ["Cl", "8j", 0.0253, 0.2516, 0.3311], ["Cl", "8j", 0.073, 0.2566, 0.0036], ["Cl", "8j", 0.1268, 0.261, 0.6748], ["Cl", "8j", 0.2131, 0.2629, 0.1339]], "relaxed_in": "r²SCAN+rVV10", "starting_structure": "a measured one from the Crystallography Open Database"}, "ground_state": {"method": "r²SCAN+rVV10", "program": "our DFT code", "energy_above_hull_meV_per_atom": 0, "magnetic_order": "none"}, "run_times": {"this_property": ["Our DFT code, r²SCAN+rVV10 single point with Bader charges (46 atoms, 30 k-points): 60 s on 16 vCPUs (AMD EPYC)."]}}